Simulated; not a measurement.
{"material": "amorphous Al₅₄Hf₄₆ oxide", "family": "amorphous high-κ oxides", "design": {"base": "Al", "second": "Hf", "second_percent": 46, "third": null, "third_percent": 0, "fourth": null, "fourth_percent": 0, "nitrogen": 0}, "nominal_atomic_percent": {"Al": 19.78, "Hf": 16.85, "O": 63.37}, "method": "One cell of this glass, which learned potentials quenched from the melt and DFT then relaxed. One cell's values scatter about the glass's. Springs kept the hot anions from pairing. So fast a quench leaves more disorder than a real glass has, and the composition may really crystallise or unmix. VASP then calculated the cells in r²SCAN+rVV10 at one k-point, without spin. A cell counts as relaxed if no force is over 0.15 eV/Å. A learned potential proposes how the ions follow a strain or a field, and directions in which it slides are pinned. That can leave one cell's modulus a fifth too high. The moduli are Voigt's averages, an upper bound. Neighbours are counted within 1.32 times the cation's usual distance to its three nearest anions, and their means are over the cations. The mean bond length averages each kind of bond's median. The formation energy is from the elements' crystals and molecules, whose runs had their own cutoff and k-meshes, with no correction. The electrons' responses are plain r²SCAN's. The spectrum is of independent electrons on a finer mesh, with the empty bands raised by HSE06's shift. Tauc's line is fitted where α is 30,000 to 200,000 per cm, and no gap is given where it ends well below the cells' lowest transitions. The index is at 633 nm, from ε∞ in a finite field, with that spectrum's dispersion.", "check_against_measurements": {"summary": "Against measurements on dense films and bulk glasses of oxides and oxynitrides, this method's mean error, and its root-mean-square error in a change, were: density 1% low and 5% (45 cases); Young's modulus 18% low and 21% (29 cases); index 1% high and 3% (34 cases); dielectric constant κ 3% low and 37% (76 cases); Tauc gap 13% low and 23% (31 cases, and 1 with no value). Over amorphous materials of all sorts, they were 1% high and 2% for 50 bond lengths, and 1% high and 13% for 53 coordination numbers. No formation energy or thermal conductivity was compared.", "properties": {"density": {"bar": "met", "least_change_taken_as_resolved": "12%"}, "Young's modulus": {"bar": "missed, with an error in a change of 21% (23% among films), against a bar of 11% and 64% for predicting no change", "least_change_taken_as_resolved": "26%"}, "refractive index": {"bar": "missed, with an error in a change of 4.1% among films, against a bar of 3.5% and 19% for predicting no change", "least_change_taken_as_resolved": "7%"}, "dielectric constant κ": {"bar": "missed, with an error in a change of 37% (45% among films), against a bar of 15% and 90% for predicting no change", "least_change_taken_as_resolved": "57%"}, "Tauc gap": {"bar": "missed, with an error in a change of 23%, against a bar of 9% and 39% for predicting no change", "least_change_taken_as_resolved": "26%"}, "mean bond length": {"bar": "missed, with an error in a change of 2.7% among films, against a bar of 2% and 22% for predicting no change", "least_change_taken_as_resolved": "4%"}, "mean coordination number": {"bar": "missed, with an error in a change of 13% (15% among films), against a bar of 10% and 69% for predicting no change", "least_change_taken_as_resolved": "17%"}}}, "atoms_in_the_cell": {"Al": 20, "Hf": 17, "O": 64}, "density_g_per_cm3": 6.393, "youngs_modulus_gpa": 142.519, "mean_coordination": 5.459, "mean_bond_length_angstrom": 1.974, "formation_energy_ev_per_atom": -3.465, "static_dielectric_constant": 12.189, "refractive_index": 1.878, "tauc_gap_ev": 5.844, "bulk_modulus_gpa": 129.106, "shear_modulus_gpa": 54.148, "electronic_dielectric_constant": 3.447, "hse06_gap_between_levels_at_gamma_ev": 5.592, "failures": [], "structure_from_the_learned_potential": {"cubic_cell_side_angstrom": 10.63, "positions_angstrom": {"Al": [[1.394, 9.318, 9.698], [5.583, 9.501, 9.642], [3.514, 0.404, 5.977], [9.779, 3.275, 8.712], [3.785, 4.124, 7.888], [2.375, 6.277, 9.57], [9.417, 10.415, 5.648], [6.625, 3.991, 8.453], [2.149, 1.718, 8.362], [3.402, 10.182, 0.828], [5.943, 3.659, 5.458], [8.214, 2.386, 6.178], [4.337, 8.605, 7.033], [0.931, 4.164, 6.829], [0.637, 5.434, 3.363], [6.338, 0.875, 7.405], [5.952, 8.29, 1.794], [7.205, 7.329, 7.705], [7.35, 5.75, 2.389], [6.346, 2.682, 2.236]], "Hf": [[5.019, 2.301, 10.298], [3.444, 5.068, 4.689], [10.365, 5.282, 0.567], [0.056, 2.567, 3.724], [0.913, 10.226, 2.572], [1.758, 8.146, 5.313], [10.207, 7.566, 8.096], [5.301, 6.303, 10.114], [8.796, 10.341, 8.663], [5.596, 7.223, 4.734], [8.739, 8.278, 0.35], [8.866, 1.642, 0.55], [9.191, 5.46, 5.672], [3.285, 2.095, 3.219], [6.174, 0.031, 4.454], [2.806, 7.367, 2.129], [8.966, 8.24, 3.525]], "O": [[4.525, 3.287, 4.374], [9.992, 9.546, 7.13], [6.726, 5.902, 8.584], [3.687, 7.371, 5.792], [9.502, 1.626, 5.119], [3.792, 5.671, 8.709], [3.384, 2.836, 9.122], [5.371, 3.909, 7.176], [6.032, 7.975, 6.574], [6.464, 1.894, 5.814], [5.417, 5.345, 5.231], [6.716, 10.27, 8.608], [6.006, 6.447, 1.462], [1.464, 1.205, 3.94], [10.564, 9.499, 4.462], [6.413, 8.272, 10.595], [7.422, 6.722, 3.946], [0.153, 4.129, 5.197], [1.226, 5.043, 9.922], [1.899, 6.35, 4.208], [7.81, 4.003, 5.4], [2.189, 8.876, 3.393], [10.289, 9.195, 9.654], [9.558, 1.494, 9.286], [10.177, 4.999, 7.565], [5.626, 8.911, 3.618], [4.674, 0.212, 10.413], [8.759, 6.431, 1.541], [4.19, 6.482, 3.293], [7.633, 8.727, 2.101], [0.578, 7.081, 6.415], [2.593, 0.761, 1.775], [1.107, 6.26, 1.82], [2.888, 1.733, 6.789], [10.32, 4.155, 2.499], [3.432, 6.621, 0.332], [9.76, 6.719, 9.937], [0.74, 2.794, 7.951], [9.434, 3.637, 10.439], [1.9, 9.175, 0.77], [8.23, 8.28, 8.784], [8.58, 6.997, 6.692], [2.118, 3.795, 3.513], [7.11, 4.105, 2.717], [4.125, 0.611, 4.331], [8.217, 3.33, 7.804], [8.384, 10.382, 0.127], [2.627, 4.53, 6.563], [10.14, 1.283, 2.138], [6.128, 2.106, 8.661], [2.758, 9.519, 6.461], [8.022, 9.669, 4.773], [2.021, 0.233, 9.248], [9.938, 6.466, 4.077], [8.193, 0.72, 6.955], [1.605, 7.735, 8.895], [4.293, 8.825, 1.49], [4.55, 8.382, 8.77], [10.109, 8.88, 1.932], [5.684, 4.259, 10.041], [5.126, 10.417, 6.554], [4.619, 2.598, 1.709], [6.72, 1.243, 3.126], [6.964, 2.179, 0.645]]}}, "structure_relaxed_by_dft": {"cubic_cell_side_angstrom": 10.61, "positions_angstrom": {"Al": [[1.387, 9.302, 9.678], [5.573, 9.483, 9.634], [3.506, 0.388, 5.953], [9.753, 3.282, 8.692], [3.777, 4.124, 7.865], [2.379, 6.263, 9.554], [9.401, 10.394, 5.645], [6.609, 3.982, 8.443], [2.134, 1.721, 8.339], [3.393, 10.169, 0.822], [5.934, 3.649, 5.448], [8.203, 2.379, 6.173], [4.312, 8.559, 7.027], [0.916, 4.184, 6.82], [0.667, 5.392, 3.36], [6.319, 0.864, 7.389], [5.94, 8.277, 1.799], [7.189, 7.325, 7.691], [7.349, 5.738, 2.395], [6.332, 2.673, 2.22]], "Hf": [[4.992, 2.302, 10.275], [3.444, 5.076, 4.687], [10.344, 5.272, 0.574], [0.048, 2.563, 3.719], [0.916, 10.217, 2.562], [1.728, 8.129, 5.293], [10.181, 7.536, 8.082], [5.297, 6.298, 10.101], [8.781, 10.322, 8.65], [5.59, 7.214, 4.724], [8.717, 8.27, 0.349], [8.851, 1.647, 0.547], [9.165, 5.472, 5.632], [3.273, 2.107, 3.216], [6.17, 0.029, 4.451], [2.796, 7.355, 2.133], [8.965, 8.223, 3.509]], "O": [[4.505, 3.277, 4.38], [9.986, 9.518, 7.115], [6.713, 5.893, 8.564], [3.674, 7.335, 5.781], [9.496, 1.617, 5.122], [3.793, 5.668, 8.687], [3.36, 2.846, 9.099], [5.361, 3.911, 7.159], [6.01, 7.957, 6.567], [6.449, 1.885, 5.798], [5.422, 5.329, 5.199], [6.7, 10.242, 8.591], [6.0, 6.437, 1.481], [1.47, 1.216, 3.94], [10.555, 9.476, 4.465], [6.414, 8.253, 10.577], [7.439, 6.693, 3.969], [0.15, 4.146, 5.18], [1.222, 5.031, 9.896], [1.908, 6.353, 4.19], [7.802, 3.989, 5.39], [2.195, 8.871, 3.394], [10.267, 9.177, 9.636], [9.544, 1.495, 9.265], [10.119, 4.982, 7.557], [5.616, 8.892, 3.604], [4.665, 0.217, 10.389], [8.755, 6.43, 1.56], [4.194, 6.486, 3.294], [7.618, 8.712, 2.107], [0.572, 7.026, 6.401], [2.581, 0.765, 1.769], [1.114, 6.237, 1.813], [2.888, 1.716, 6.775], [10.293, 4.142, 2.484], [3.43, 6.601, 0.341], [9.731, 6.708, 9.925], [0.729, 2.795, 7.923], [9.401, 3.633, 10.423], [1.895, 9.154, 0.771], [8.215, 8.266, 8.771], [8.561, 6.998, 6.674], [2.097, 3.822, 3.497], [7.108, 4.088, 2.714], [4.121, 0.613, 4.31], [8.186, 3.304, 7.798], [8.368, 10.368, 0.127], [2.615, 4.528, 6.549], [10.122, 1.274, 2.138], [6.09, 2.095, 8.638], [2.748, 9.483, 6.448], [8.011, 9.65, 4.764], [2.009, 0.244, 9.245], [9.955, 6.462, 4.049], [8.173, 0.702, 6.933], [1.603, 7.718, 8.881], [4.288, 8.816, 1.478], [4.545, 8.349, 8.77], [10.1, 8.87, 1.926], [5.669, 4.253, 10.029], [5.121, 10.381, 6.524], [4.607, 2.592, 1.708], [6.716, 1.236, 3.11], [6.945, 2.177, 0.625]]}}, "run_times": ["melt and quench on the learned potential PET-MAD-S 1.6 (with VASP's single points, to correct its pressure), 6 runs (101 atoms): 4,055 to 6,193 s each on 4 vCPUs (AMD EPYC, Intel Xeon).", "r²SCAN+rVV10 relaxation in VASP, 6 runs (101 atoms): 301 to 980 s each on 16 vCPUs (AMD EPYC).", "r²SCAN response to a field in VASP, 4 runs (101 atoms): 1,013 to 2,770 s each on 16 vCPUs (AMD EPYC, Intel Xeon).", "r²SCAN+rVV10 force constants in VASP, 4 runs (101 atoms): 649 to 679 s each on 16 vCPUs (AMD EPYC).", "r²SCAN+rVV10 elastic constants in VASP, 6 runs (101 atoms): 771 to 1,378 s each on 16 vCPUs (AMD EPYC).", "HSE06 levels in VASP, 4 runs (101 atoms): 131 to 300 s each on 16 vCPUs (AMD EPYC).", "r²SCAN optical spectrum in VASP, 4 runs (101 atoms): 551 to 977 s each on 16 vCPUs (AMD EPYC)."]}